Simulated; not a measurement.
{"formula": "ScCoPdAl", "space_group": "F-43m", "property": "magnetic ground state among collinear orders", "method": {"name": "r²SCAN", "program": "dft", "known_error": "On metals of V to Ni other than oxides and halides in our tests, it told rightly whether a magnet has a net moment or is an antiferromagnet in 82 of 96, made strong magnets' net moments 14% too large on average, and gave moments to 13 of 22 that have no magnetic order. Its competing phases and elements may have used any of our builds. Put on one zero, their energies agreed within 0.13 meV per atom in nine of ten, but about one magnetic run in fifty ended in another state."}, "notes": ["The moments are spins alone, and a site's is that within a sphere whose radius is about 0.4 of its atom's shortest bond.", "r²SCAN puts the magnetic metals Cr, Fe and Co too low in energy beside many of their compounds, so one that has been made can seem unstable, most of all where that element is among its competing phases.", "Plain r²SCAN's moments in the antiferromagnetic metals that we tested were about right where the measured ones are large, but 1 to 2 μB too high where those are about 2 μB or less. Plain r²SCAN also gives moments, small or large, to many metals that have no magnetic order."], "caution": "Some of these results are doubtful; see the notes after them.", "values": {"magnetic_order": "antiferromagnetic", "kind_of_order_is_decided_in_this_method": true, "net_moment_μB_per_formula_unit": 0.0, "site_moments_μB": {"Co": [1.49, -1.49], "Pd": [0.05, -0.05]}, "list_of_orders": [{"order": "the ground state's order (spins opposed in 2/3 of the Co–Co pairs at 4.38 Å and none at 6.20 Å)", "energy_meV_per_magnetic_atom": -23}, {"order": "parallel spins", "energy_meV_per_magnetic_atom": 0}, {"order": "spins opposed in 2/3 of the Co–Co pairs at 4.38 Å and 1/3 at 6.20 Å", "energy_meV_per_magnetic_atom": 48}, {"order": "spins opposed in half of the Co–Co pairs at 4.38 Å and all at 6.20 Å", "energy_meV_per_magnetic_atom": 159}]}, "structure": {"cell": {"a": 6.199}, "sites": [["Sc", "4a", 0, 0, 0], ["Co", "4c", 0.25, 0.25, 0.25], ["Pd", "4d", 0.75, 0.75, 0.75], ["Al", "4b", 0.5, 0.5, 0.5]], "relaxed_in": "r²SCAN", "starting_structure": "a calculated one from the Open Quantum Materials Database"}, "ground_state": {"method": "r²SCAN", "program": "dft", "energy_above_hull_meV_per_atom": 24}, "notes_on_the_results": {"notes": ["By their coarse meshes of k-points, the list's energies can be several meV off.", "Spins are opposed in 2/3 of the Co–Co pairs at 4.38 Å and in none at 6.20 Å. The spins form alternating (100) layers, 3.1 Å apart.", "This is the lowest state found from five collinear starts. The list's distances and energies, per Co, are from rougher runs with fewer k-points, on the structure relaxed from parallel spins. With the full k-points, and relaxed only where that promised a gain, this state lies 25 meV per Co below parallel spins. Relaxing this order promised next to no gain, so its structure is the one to which the parallel start relaxed. The list leaves out the state without moments, which lies at +348."]}}